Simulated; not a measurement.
{"formula": "CsMnInCl6", "space_group": "P312", "property": "effective masses", "method": {"name": "r²SCAN+U+rVV10 without spin–orbit coupling or phonons, as the bare bands' conductivity masses, averaged over each edge's carriers at 300 K", "program": "The DFT code and BoltzTraP2 26.3.1"}, "notes": ["A carrier's mass is the harmonic mean over directions.", "The distance to the next band is the least at one k-point, among the states within 0.1 eV of the edge.", "A density-of-states mass is that of one band with both spins which would hold as many carriers.", "Spin–orbit coupling on its heavy atoms can change the masses markedly.", "The moments are held in their order, which a real crystal may have lost at 300 K. Another order, even of nearly the same energy, can halve or double a heavy mass.", "These masses can depend strongly on the U, and with the same U two codes differed by a quarter in one of our tests. Real carriers in such a crystal may hop as small polarons, which are left out.", "Coordinates of k are in the reciprocal axes of the conventional cell.", "The remaining notes are on the crystal's structure and ground state.", "In our tests on five chlorides and bromides, the gap in r²SCAN with a U was up to 1.5 eV too narrow.", "r²SCAN+U+rVV10 can choose the wrong magnetic order, or give one to a crystal that really has none."], "caution": "Some of these results are doubtful; see the notes after them.", "structure": {"cell": {"a": 6.547, "c": 7.763}, "sites": [["Cs", "1a", 0, 0, 0], ["Mn", "1d", "1/3", "2/3", 0.5], ["In", "1f", "2/3", "1/3", 0.5], ["Cl", "6l", -0.0014, 0.3679, 0.687]], "relaxed_in": "r²SCAN+U+rVV10 (U = 1.7 eV on Mn)", "starting_structure": "a calculated one from the Alexandria database"}, "values": {"electron_mass_mₑ": 1.1, "electron_masses_by_direction_mₑ": {"in the ab plane": 0.97, "along c": 1.3}, "electron_density_of_states_mass_mₑ": 0.62, "effective_density_of_conduction_states_at_300_K_per_cm3": 1.2e+19, "conduction_bottom_at": "Γ", "distance_to_the_next_conduction_band_of_its_spin_eV": 1.45, "distance_to_the_conduction_bottom_of_the_other_spin_eV": 0.12, "hole_mass_mₑ": 11, "hole_masses_by_direction_mₑ": {"in the ab plane": 8.7, "along c": 28}, "hole_density_of_states_mass_mₑ": 9.0, "effective_density_of_valence_states_at_300_K_per_cm3": 6.8e+20, "valence_top_at": "near k = (0.33, 0.33, 0.24)", "distance_to_the_next_valence_band_of_its_spin_eV": 0.0, "distance_to_the_valence_top_of_the_other_spin_eV": 1.08}, "ground_state": {"method": "r²SCAN+U+rVV10", "program": "dft", "energy_above_hull_meV_per_atom": 28, "magnetic_order": "ferromagnetic", "kind_of_order_is_decided_in_this_method": false}, "notes_on_the_results": {"notes": ["The remaining notes are on the crystal's structure and ground state.", "The magnetic order is undecided, since the lowest states are too close to rank with confidence.", "The gap depends on the order: in r²SCAN+U+rVV10 and on the same k-points, another state, with opposed spins and no net moment, has a gap that is 0.10 eV wider."], "on_the_method": {"known_error": "We have no test on magnets or on bands as narrow as its holes', whose masses depend strongly on the functional and the U, and whose real carriers often hop as small polarons."}}, "run_times": {"this_property": ["r²SCAN+U+rVV10 single point with band energies, 6 runs (9 atoms, 192 k-points, spin-polarised): from 9 s (bands at 46 k-points) to 51 s (bands at 320 k-points) on 16 vCPUs, summing to 2.9 min.", "BoltzTraP2, band interpolation and Boltzmann transport (9 atoms, 4 bands, 199 irreducible k-points): 3 s on 4 vCPUs (AMD EPYC).", "Together these used 46 vCPU-minutes."]}}